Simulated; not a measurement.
{"step": "RuCl4* → RuCl3* + Cl*", "covered_by": "Zn*, 16 in the cell, or 15.7 a nm²", "face": "Ru(0001)", "about": "Part of a network of reactions for the thermal atomic layer deposition of Ru on itself. The slab was cut from the crystal at rev-vdW-DF2's lattice (a = 2.711, c = 4.276 Å), and is 6.4 Å thick, with its lowest 50% of atoms held. In rev-vdW-DF2's tests of this slab with Cl, CO and an adatom, a finer k-mesh than the energies' moved an energy of adsorption by up to 0.01 eV (0.5%), a wider cell (where the site was the same) by 0.01 eV (0.6%), and more held layers by 0.07 eV (3.3%), where the percentages are of those energies' mean size.", "method": "Plane-wave PAW DFT in our DFT code. rev-vdW-DF2 made the structures and vibrations, from starts that learned potentials proposed, and r²SCAN+rVV10, optB88-vdW and RPBE are single points on those structures. optB88-vdW is close kin to rev-vdW-DF2, so their agreement shows little. RPBE has no dispersion, so it binds large fragments too weakly, to the slab and to each other. A star marks what is adsorbed. Energies are electronic, with no zero-point energy unless they say so. PET-MAD ran with D3 dispersion. The slab is Ru64, with its lowest 32 atoms held, in a cell of 1.02 nm² by 25 Å, with a dipole correction. Its k-mesh is 2×2 shifted for structures and 3×3 shifted for energies, which are extrapolated from a Gaussian smearing of 0.2 eV. Each energy had a search for lower electronic states. rev-vdW-DF2's also tested for a magnet, and the other methods have spin only where it found one. In a bond or a structure the slab's atoms are marked (s) and the layer's (l), and z is from the slab's highest atom under the layer alone. Atoms count as bonded within 1.22 times the sum of their covalent radii plus 0.1 Å, and hollows of different stacking aren't told apart. Wavenumbers are with the slab held still, so by the reduced mass the stretch of a bond to one of its atoms is too low, by up to about half where that atom is much the lighter. The layer is held still too, so the stretch of a heavy atom's bond to one of its light atoms can be several times too low. The layer serves as the surface. Its atoms stay near their places in the lowest arrangement found in which all touch the slab, and none of the slab's moves by over about 1.8 Å. Each energy is taken against that layer alone. Whatever the equation names is added to the whole layer. Whether such a layer would form, or last at a process's temperature, isn't tested here. Each reactant and product is at its lowest found, in a cell of its own with the whole layer.", "the_layer_alone_in_rev-vdW-DF2": {"copies_by_their_bonds": {"Zn to 3 Ru": 16}, "contacts_of_bonding_length_between_copies": {"Zn–Zn": 48}}, "search": "The learned potential PET-MAD began 18 scans and 40 guesses with the bonds half made, and refined the lowest. DFT tried 3 of its lowest paths, and a lower one may exist. Moves between sites are taken to be faster than the step.", "known_errors": ["Against 15 barriers of small molecules on Ru, Rh, Ir and NiAl, derived from measurements (three are those of functionals that match molecular beams, one of them RPBE), the mean absolute error was 0.41 eV (46% of the mean size) in rev-vdW-DF2, 0.50 (55%) in r²SCAN+rVV10, 0.35 (39%) in optB88-vdW and 0.16 (18%) in RPBE. On average rev-vdW-DF2 put the 7 from the gas 0.56 eV (77%) too low, the 5 splittings on the surface 0.29 eV (31%) too low and the 3 recombinations 0.28 eV (22%) too high. In rev-vdW-DF2, 29 differences between them of over 0.2 eV (0.87 on average) were 58% off, and 86% had the right sign. So rev-vdW-DF2 missed our pass mark (0.2 eV and 25%, with differences under 50% off and 85% right in sign). RPBE met it. Trends between faces are barely tested. No measured case had a halogen, a precursor or a large ligand, or was on Mo or a silicide.", "In all 26 whole reactions that were checked against tabulated enthalpies (of metal halides, carbonyls and RuO₄), all four methods put the way from the gaseous precursor to the film too far uphill, by a mean 1.6 to 1.9 eV a molecule (47% to 57% of the mean size). Their spread doesn't show this error, and how it's shared among the steps is unknown.", "That check is of clean faces. Among spectators only two values were checked, water's binding among O on Ru and CO's barrier to burning among O on Rh (with 0.44 of a layer, against the measured 0.5), and the mean absolute error was 0.18 eV (20% of the mean size) in rev-vdW-DF2, 0.33 (37%) in r²SCAN+rVV10, 0.18 (21%) in optB88-vdW and 0.27 (30%) in RPBE. These are too few for a pass.", "A lower arrangement may exist. A fragment that is no step's reactant has seldom had such a start.", "Of 161 random states and tops on covered faces, a search twice as long from another seed found one lower by over 0.1 eV for 29 (18%), by 1.12 eV at most, and only a higher one for 25. It found one for 1 of the 2 that had none.", "In 14 random cases with no spin in the narrower cells, VASP's r²SCAN+rVV10 gave the saddles' heights over their two ends within 0.008 eV of this program's on average (1.0% of their mean size), and 0.04 eV at worst."], "outcome": "The top is a saddle that was converged on DFT's forces, with a negative curvature along its mode. DFT relaxations from its two sides gave the structures before and after it. Those could stop at 0.05 eV/Å, so either may be a shelf and no true minimum.", "top_above_the_reactants_eV": {"covered": {"rev-vdW-DF2": 0.65, "r²SCAN+rVV10": 0.42, "optB88-vdW": 0.62, "RPBE": 0.51, "range": "0.23 eV, 42% of their mean size (0.23 eV without RPBE)"}, "clean": {"rev-vdW-DF2": 0.25, "r²SCAN+rVV10": 0.3, "optB88-vdW": 0.27, "RPBE": 0.28}}, "top_above_the_free_molecule_eV": {"covered": {"rev-vdW-DF2": -3.14, "r²SCAN+rVV10": -4.0, "optB88-vdW": -3.21, "RPBE": -1.37, "range": "2.63 eV, 90% of their mean size (0.86 eV without RPBE)", "signs": "agree"}, "clean": {"rev-vdW-DF2": -5.91, "r²SCAN+rVV10": -6.44, "optB88-vdW": -5.77, "RPBE": -3.63}}, "rise_of_the_top_from_the_clean_face_eV": {"rev-vdW-DF2": 2.77, "r²SCAN+rVV10": 2.44, "optB88-vdW": 2.56, "RPBE": 2.26, "range": "0.51 eV, 20% of their mean size (0.33 eV without RPBE)", "signs": "agree"}, "rates": {"about": "By transition-state theory, at kT/h over the highest in free energy of the top and the two sides, with no tunnelling, diffusion or count of equivalent paths. Where two fragments meet, a constant is per site, and is to be multiplied by both coverages. The adsorbate's atoms vibrate harmonically on a rigid slab, with imaginary modes and those under 50 cm⁻¹ raised to that, which understates the entropy of what is loosely bound. They leave out the layer's own vibrations and the entropy of its arrangements. The products apart have no energy here, so no rise to them is counted.", "°C": [200, 300, 400], "forward": {"rev-vdW-DF2_zero_point_change_to_the_top_eV": -0.03, "rev-vdW-DF2_prefactor_over_the_top_at_300_°C_per_s": "3.7e+13", "log10_rate_constant_per_s": {"rev-vdW-DF2": [6.9, 8.1, 9.0], "r²SCAN+rVV10": [9.4, 10.2, 10.7], "optB88-vdW": [7.3, 8.4, 9.2], "RPBE": [8.4, 9.3, 10.0], "range": [2.5, 2.1, 1.7], "range_without_RPBE": [2.5, 2.1, 1.7]}}, "from_the_gas": {"about": "Of an ideal gas that is trapped at every collision, and then either leaves or takes this step, on 15 sites a nm².", "collisions_per_site_and_s_at_10_Pa": [5200.0, 4700.0, 4300.0], "log10_chance_per_collision": {"rev-vdW-DF2": [0.0, 0.0, 0.0], "r²SCAN+rVV10": [0.0, 0.0, 0.0], "optB88-vdW": [0.0, 0.0, 0.0], "RPBE": [0.0, 0.0, 0.0], "range": [0.0, 0.0, 0.0], "range_without_RPBE": [0.0, 0.0, 0.0]}}}, "in_rev-vdW-DF2": {"apart": {"RuCl4*": "Ru to 3 Zn; Cl to 1 Zn (×2); Cl to 2 Zn (×2)", "Cl*": "Cl to 3 Zn"}, "along_the_path": {"before": {"eV_against_the_top_on_the_structures_mesh": -0.62, "parting_Ru1–Cl4_Å": 2.4, "bonded": "Ru to 3 Zn; Cl to 2 Zn (×2); Cl to 1 Zn (×2)"}, "top": {"eV_against_the_top_on_the_structures_mesh": 0.0, "parting_Ru1–Cl4_Å": 3.57, "bonded": "Ru to 3 Zn; Cl to 1 Zn (×3); Cl to 2 Zn"}, "after": {"eV_against_the_top_on_the_structures_mesh": -0.06, "parting_Ru1–Cl4_Å": 4.44, "bonded": "Ru to 3 Zn; Cl to 1 Zn (×3); Cl to 3 Zn"}}, "at_the_top": {"bonds_to_the_slab_Å": {"Ru1–Zn(l)": [2.52, 2.61, 2.61], "Cl2–Zn(l)": [2.54], "Cl3–Zn(l)": [2.54], "Cl4–Zn(l)": [2.45, 2.45], "Cl5–Zn(l)": [2.48]}, "own_bonds_Å": {"Ru1–Cl2": 2.36, "Ru1–Cl3": 2.36, "Ru1–Cl5": 2.43}, "bader_charge_e": -1.73, "bader_charges_e": {"Ru1": 0.37, "Cl2": -0.51, "Cl3": -0.51, "Cl4": -0.56, "Cl5": -0.51}, "work_function_eV": {"the_layer_alone": 4.74, "with_it": 5.33}, "moment_of_the_cell_μB": 1.11, "wavenumbers_cm-1": "190i 41 53 54 56 62 98 123 130 143 166 176 204 253 277", "structure_Å": "Ru1 0.00 0.00 4.17; Cl2 1.53 -1.77 4.49; Cl3 -0.77 2.21 4.49; Cl4 3.09 1.78 4.18; Cl5 -2.08 -1.20 4.56; Zn(l) 1.25 0.72 2.10; Zn(l) -0.12 -1.63 2.14; Zn(l) -1.47 0.71 2.14; Zn(l) 2.64 -1.66 2.21; Zn(l) -0.11 3.12 2.21; Zn(l) 4.02 0.68 2.19; Zn(l) 2.60 3.14 2.19; Zn(l) -2.86 -1.65 2.25"}}, "notes": ["Each method takes the free molecule at its own lowest spin, with 0 unpaired electrons in rev-vdW-DF2, but 4 in r²SCAN+rVV10. On the surface they all began from rev-vdW-DF2's spin, so one that favours another may bind it too weakly, by up to several tenths of an eV."], "doubts": ["Some of these results are doubtful; see the notes after them."], "notes_on_the_results": {"doubts": ["On PET-MAD 47 of 112 starts of RuCl4* on the clean face broke up, so it may split as it lands. Its state is only the lowest that stayed whole."]}, "run_times": ["a search for a fragment's layers with the learned potential PET-MAD (82 atoms): 614 s on 16 vCPUs (AMD EPYC).", "anneals by molecular dynamics, and relaxations with a learned potential, and not DFT (80 atoms): 106 s on one shared H100.", "relaxations with a learned potential, and not DFT (80 atoms): 1 s on one shared H100.", "rev-vdW-DF2 relaxation of a slab in our DFT code, 2 runs (80 atoms): 33 to 37 s each on 16 vCPUs (AMD EPYC).", "rev-vdW-DF2 single point on a slab in our DFT code, with a search for lower electronic states, 4 runs (80 to 85 atoms): 26 to 571 s each on 16 vCPUs (AMD EPYC, Intel Xeon).", "a search for a fragment's poses with the learned potential PET-MAD (85 atoms): 597 s on 16 vCPUs (AMD EPYC).", "a search for a step's saddles with the learned potential PET-MAD (85 atoms): 631 s on 16 vCPUs (AMD EPYC).", "rev-vdW-DF2 search for a saddle and its ends in our DFT code, with the learned potential PET-MAD choosing the steps (85 atoms): 4,076 s on 16 vCPUs (Intel Xeon).", "r²SCAN+rVV10 single point on a slab in our DFT code, with a search for lower electronic states, 2 runs (80 to 85 atoms): 198 to 856 s each on 16 vCPUs (AMD EPYC, Intel Xeon).", "optB88-vdW single point on a slab in our DFT code, with a search for lower electronic states, 2 runs (80 to 85 atoms): 58 to 338 s each on 16 vCPUs (AMD EPYC).", "RPBE single point on a slab in our DFT code, with a search for lower electronic states, 2 runs (80 to 85 atoms): 85 to 364 s each on 16 vCPUs (AMD EPYC, Intel Xeon).", "rev-vdW-DF2 force constants of an adsorbate by finite differences in our DFT code (85 atoms): 1,584 s on 16 vCPUs (Intel Xeon)."]}